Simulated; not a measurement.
{"formula": "C15H10O3", "space_group": "Cc", "property": "effective masses", "method": {"name": "r²SCAN+rVV10 without spin–orbit coupling or phonons, as the bare bands' conductivity masses, averaged over each edge's carriers at 300 K", "program": "The DFT code and BoltzTraP2 26.3.1"}, "notes": ["A carrier's mass is the harmonic mean over directions.", "The distance to the next band is the least at one k-point, among the states within 0.1 eV of the edge.", "Values are capped at 50 mₑ. A heavier mass is only rough, and the interpolation's noise can make it far too light.", "Coordinates of k are in the reciprocal axes of the conventional cell.", "The remaining notes are on the crystal's structure and ground state.", "In a crystal of molecules, the gap in r²SCAN+rVV10 was typically 35 to 45% narrower than by G₀W₀ in our tests."], "structure": {"cell": {"a": 5.037, "b": 20.94, "c": 10.049, "beta": 96.19}, "sites": [["C", "4a", 0, 0.0146, 0], ["C", "4a", 0.0119, 0.4342, 0.2751], ["C", "4a", 0.0681, 0.3489, 0.8472], ["C", "4a", 0.1333, 0.2981, 0.7674], ["C", "4a", 0.1418, 0.3267, 0.3508], ["C", "4a", 0.15, 0.1217, 0.0605], ["C", "4a", 0.1576, 0.3763, 0.2639], ["C", "4a", 0.1708, 0.0128, 0.9005], ["C", "4a", 0.2266, 0.2156, 0.431], ["C", "4a", 0.2909, 0.2668, 0.3506], ["C", "4a", 0.3231, 0.1188, 0.9617], ["C", "4a", 0.3336, 0.065, 0.8802], ["C", "4a", 0.3649, 0.1583, 0.4295], ["C", "4a", 0.4981, 0.2594, 0.2696], ["C", "4a", 0.4881, 0.4299, 0.5787], ["H", "4a", 0.0637, 0.2207, 0.4919], ["H", "4a", 0.0569, 0.2011, 0.7098], ["H", "4a", 0.1738, 0.394, 0.847], ["H", "4a", 0.1473, 0.1644, 0.121], ["H", "4a", 0.1805, 0.0289, 0.3373], ["H", "4a", 0.2258, 0.4721, 0.0897], ["H", "4a", 0.3116, 0.1188, 0.4913], ["H", "4a", 0.2908, 0.3031, 0.7029], ["H", "4a", 0.2874, 0.3727, 0.1853], ["H", "4a", 0.3495, 0.4287, 0.6541], ["O", "4a", 0.0311, 0.4813, 0.2], ["O", "4a", 0.3493, 0.4634, 0.0188], ["O", "4a", 0.4797, 0.1712, 0.9484]], "relaxed_in": "r²SCAN+rVV10", "starting_structure": "a measured one from the Crystallography Open Database"}, "values": {"electron_mass_mₑ": 7.5, "electron_masses_by_direction_mₑ": {"at 13° from a": 4.1, "along b": 11, "at 13° from the normal to the ab plane": 16}, "electron_density_of_states_mass_mₑ": 7.5, "effective_density_of_conduction_states_at_300_K_per_cm3": 5.1e+20, "conduction_bottom_at": "near k = (0.51, 0.09, −0.1)", "distance_to_the_next_conduction_band_eV": 0.0, "hole_mass_mₑ": 6.0, "hole_masses_by_direction_mₑ": {"along a": 2.8, "normal to the ab plane": 7.5, "along b": "over 50"}, "hole_density_of_states_mass_mₑ": 6.4, "effective_density_of_valence_states_at_300_K_per_cm3": 4.1e+20, "valence_top_at": "near k = (0.51, 0.09, −0.1)", "distance_to_the_next_valence_band_eV": 0.01}, "ground_state": {"method": "r²SCAN+rVV10", "program": "dft", "energy_above_hull_meV_per_atom": 215, "magnetic_order": "none"}, "notes_on_the_results": {"notes": ["Holes, whose edge lies at a point near k = (0.51, 0.09, −0.1): 2.76 mₑ along a, 7.47 normal to the ab plane and 150 along b, with a harmonic mean of 5.96. Their density-of-states mass, with all bands and valleys, is 6.42 mₑ. At the edge's own wavevector, the next band lies 0.11 eV lower. Among the states within 0.1 eV of the edge, that vertical distance falls to about 0.01 eV.", "The remaining notes are on the crystal's structure and ground state.", "Its volume ends 7% smaller than in the measured structure from which it began. The calculation leaves out thermal and zero-point expansion."], "on_the_method": {"known_error": "We have no test on crystals of molecules or on bands as narrow as its electrons' and holes', whose masses depend strongly on the functional, and whose real carriers often hop as small polarons."}}, "run_times": {"this_property": ["r²SCAN+rVV10 single point with band energies, 6 runs (56 atoms, 20 k-points): from 11 s (bands at 2 k-points) to 2.4 min (bands at 194 k-points) on 16 vCPUs, summing to 5.9 min.", "BoltzTraP2, band interpolation and Boltzmann transport (56 atoms, 4 bands, 230 irreducible k-points): 3 s on 4 vCPUs (AMD EPYC).", "Together these used 94 vCPU-minutes."]}}